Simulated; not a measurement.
{"formula": "SiC", "space_group": "F-43m", "property": "Bader charges", "method": {"name": "r²SCAN, with Bader's analysis of the density", "program": "our DFT code", "known_error": "In our tests on over 100 crystals, our DFT code's and VASP's mean charges of an element differed by 0.01 e in the median, and by about 0.3 e at most, in perchlorates, where our DFT code's match a calculation with all the electrons."}, "notes": ["A Bader charge is not an oxidation state: in a salt it's usually smaller, and in an alloy it also counts how the atoms share the space.", "Our own script averages the atoms' charges, and gives any maximum of the density on a bond between two like atoms of a non-metal or metalloid to those atoms.", "The remaining notes are on the crystal's structure and ground state.", "The gap in r²SCAN is typically 20 to 30% too narrow, by our tests."], "caution": "The crystal's structure or ground state is in some doubt; see the notes after the results.", "structure": {"cell": {"a": 4.356}, "sites": [["Si", "4a", 0, 0, 0], ["C", "4c", 0.25, 0.25, 0.25]], "relaxed_in": "r²SCAN", "starting_structure": "a measured one from the Crystallography Open Database"}, "values": {"mean_charges_e": {"Si": 2.87, "C": -2.87}, "mean_basin_volumes_Å3": {"Si": 4.3, "C": 16.4}}, "ground_state": {"method": "r²SCAN", "program": "our DFT code", "energy_above_hull_meV_per_atom": 0, "magnetic_order": "none"}, "notes_on_the_results": {"notes": ["The remaining notes are on the crystal's structure and ground state.", "One structure of this formula that might lie lower, SiC (space group R3m, with 98 atoms in its primitive cell), went uncalculated, so the energy above the hull may be too low."]}, "run_times": {"this_property": ["Our DFT code, r²SCAN single point with Bader charges (2 atoms, 12×12×12 k-mesh): 3 s on 4 vCPUs (AMD EPYC)."]}}